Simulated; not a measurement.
{"formula": "PrCuIn", "space_group": "P-62m", "property": "orbital make-up of the electronic states", "method": {"name": "r²SCAN, with Löwdin's projections of the states", "program": "our DFT code", "known_error": "In our tests on 61 crystals, our DFT code and VASP agreed within 0.05 eV on a centre and 1 point on a share nine times in ten, but another choice of orbitals often changes a share by 10 to 60% of itself, and typically moves a centre by 0.1 eV, or by 0.3 for an early metal's d and 0.7 for a metal's p."}, "notes": ["Our DFT code projects the states on free atoms' orbitals, made orthogonal by Löwdin's method, and our own script averages over energy, so counts and shares are approximate.", "A shell's centre is the mean energy of the middle 80% of its filled states, over all its element's atoms, and its marks are the means around their 10% and 90% points. Its count includes its share of the bonds, so a formally empty shell has one too.", "Energies are from the Fermi level, and states are counted down to −12 eV, or −17 for Pr 5d, In 5s and In 5p. A shell may have gaps between its marks, so its centre is a mean and needn't be a level. Weight in a distant band can pull a mark far out, and the centre too.", "Densities of states are of both spins, and are converged to about 5%, except beside narrow peaks and in dips. Those at the Fermi level are averaged over about 0.1 eV, so beside a steep edge they take in its tail.", "The rest of the states lies in shells that aren't named, such as most elements' outer s, or in no orbital, as between the atoms. Most metals' empty p shells aren't projected on, so their neighbours' counts and shares take in part of that weight.", "The d shell of Pr is wide enough to take in part of the neighbours' states, so its weight in the filled states and at the Fermi level can be too high.", "These states are calculated without spin–orbit coupling, which would split In 5p.", "The remaining notes are on the crystal's structure and ground state.", "Pr is calculated as trivalent, with its 4f electrons held in the core, so their moment and levels are left out. Its PAW file is pslibrary's, regenerated with an added f projector that was set by agreement with VASP."], "values": {"filled_shells": {"Pr 5d": {"electrons_per_atom": 2.3, "centre_eV": -1.95, "lower_mark_eV": -5.0, "upper_mark_eV": -0.2}, "Cu 3d": {"electrons_per_atom": 9.7, "centre_eV": -3.14, "lower_mark_eV": -3.5, "upper_mark_eV": -2.7}, "In 5s": {"electrons_per_atom": 1.2, "centre_eV": -5.65, "lower_mark_eV": -7.8, "upper_mark_eV": -2.2}, "In 5p": {"electrons_per_atom": 2.4, "centre_eV": -2.16, "lower_mark_eV": -5.3, "upper_mark_eV": -0.4}}, "states_at_the_fermi_level_per_eV_per_atom": 0.61, "mean_states_per_eV_per_atom_in_ranges_from_the_fermi_level": {"−1.5 to 0 eV": 0.62, "−0.3 to 0 eV": 0.64, "0 to 0.3 eV": 0.57, "0 to 1.5 eV": 0.55}, "shares_at_the_fermi_level_percent": {"Pr 5d": 53, "In 5p": 28, "Cu 3d": 5, "In 5s": 1, "the rest": 13}, "states_at_the_fermi_level_per_eV_per_atom_of_its_element": {"Pr 5d": 0.96, "Cu 3d": 0.089, "In 5s": 0.023, "In 5p": 0.51}}, "structure": {"cell": {"a": 7.534, "c": 4.183}, "sites": [["Pr", "3f", 0.4144, 0, 0], ["Cu", "1a", 0, 0, 0], ["Cu", "2d", "1/3", "2/3", 0.5], ["In", "3g", 0.7558, 0, 0.5]], "relaxed_in": "r²SCAN", "starting_structure": "a calculated one from the Materials Project"}, "ground_state": {"method": "r²SCAN", "program": "our DFT code", "energy_above_hull_meV_per_atom": 0, "magnetic_order_without_4f_moments": "none"}, "notes_on_the_results": {"notes": ["Within 1.5 eV of the Fermi level the density of states, per eV and atom and averaged over about 0.1 eV, is highest (0.70) at +1.20 eV. Within 1.5 eV of the Fermi level it is lowest (0.32) at +0.70 eV."]}, "run_times": {"this_property": ["Our DFT code, r²SCAN single point with density of states (9 atoms, 324 k-points, 1,600-point k-mesh for the density of states): 40 s on 16 vCPUs (AMD EPYC)."]}}